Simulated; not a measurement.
{"formula": "Na2MgSiSe4", "space_group": "I-4", "property": "spin–orbit splittings at the band edges", "method": {"name": "r²SCAN with spin–orbit coupling", "program": "dft", "known_error": "In our tests on 11 semiconductors with no atom heavier than tellurium, r²SCAN's split-off energies were typically 5% under the measured ones (in Carrier and Wei, arXiv:cond-mat/0403409), while its gaps are usually too narrow, and its spin splittings have had only one test against measurement (Sakano et al., arXiv:1205.3005)."}, "notes": ["The bands, and so the gap, were made self-consistent with spin–orbit coupling, with no atom moved.", "Coordinates of k are in the reciprocal axes of the conventional cell.", "The remaining notes are on the crystal's structure and ground state.", "The gap in r²SCAN+rVV10 is typically 20 to 30% too narrow, by our tests."], "caution": "Some of these results are doubtful; see the notes after them.", "structure": {"cell": {"a": 6.785, "c": 9.032}, "sites": [["Na", "2a", 0, 0, 0], ["Na", "2c", 0, 0.5, 0.25], ["Mg", "2b", 0, 0, 0.5], ["Si", "2d", 0, 0.5, 0.75], ["Se", "8g", 0.188, 0.283, 0.6197]], "relaxed_in": "r²SCAN+rVV10", "starting_structure": "a calculated one from the Alexandria database"}, "values": {"r²SCAN_gap_without_the_coupling_eV": 3.21, "r²SCAN_gap_with_the_coupling_eV": 3.16, "valence_top_at": "near k = (0.21, 0, 1)", "conduction_bottom_at": "Γ", "valence_spin_splitting_meV": 62, "valence_spin_splitting_coefficient_α_eV_Å": 0.07, "conduction_spin_splitting_meV": 0, "conduction_spin_splitting_coefficient_α_eV_Å": "under 0.05"}, "ground_state": {"method": "r²SCAN+rVV10", "program": "dft", "energy_above_hull_meV_per_atom": 32, "magnetic_order": "none"}, "notes_on_the_results": {"notes": ["Without the coupling, the valence edge at Γ has three levels within 433 meV. With it, the second pair of levels there lies 364 meV lower than the first, and the third 649 meV lower. The closest fit to one threefold level has a split-off energy of 358 meV. That doesn't count as a value, since levels so far apart may be unrelated, and fit by chance.", "Without the coupling, the conduction edge isn't a threefold level that lies clear of the other bands, so it gets no split-off energy.", "Spins at the valence edge: the band's two branches lie 62 meV apart. The edge lies 0.193 Å⁻¹ from the zone-boundary point k = (0, 0, 1), where time reversal makes them meet, and 26 meV higher than the band there. Near that point they part by 2αk, with a linear coefficient α of 0.07 eV Å across [0 0 1] and next to nothing along it. The two branches carry next to no spin.", "Spins at the conduction edge: the band's two branches lie within 1 meV of each other. Near Γ they have no splitting that is linear in k, or one with a coefficient under 0.05 eV Å. The fit gives about 0.010, which is too small to be resolved here."]}, "run_times": {"this_property": ["r²SCAN single point, 2 runs (8 atoms): 8 s (4×4×4 k-mesh) and 18 s (192 k-points) on 4 vCPUs (Intel Xeon).", "r²SCAN single point with band energies, 3 runs (8 atoms, 4×4×4 k-mesh): from 15 s (bands at 16 k-points) to 19 s (bands at 15 k-points) on 4 vCPUs (Intel Xeon), summing to 52 s.", "r²SCAN+SOC single point with band energies (8 atoms, 4×4×4 k-mesh, with a search for the band edges over many further k-points): 19 s on 16 vCPUs (Intel Xeon).", "Together these used 10 vCPU-minutes."]}}